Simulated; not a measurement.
{"material": "amorphous SiO₂/largely crystalline HfO₂ with an oxide layer of 50% Lu and 50% Mg", "family": "dipole layers between amorphous silica and largely crystalline hafnia", "design": {"dopant": "Mg", "codopant": "Lu", "share": 50}, "added_cations_1e14_per_cm2": {"Lu": 3.63, "Mg": 3.63}, "method": "Learned potentials made this structure. NEP89 quenched the two films, and PET-MAD relaxed them, and then, with every mass set to 25 u, melted the middle of the stack at 5000 K, held it at 3200 K for 4.5 ps, cooled it to 1400 K in 9 ps and then to 100 K, and relaxed it. r²SCAN at 500 eV (PAW, Γ point, dipole correction) then relaxed it for up to 12 steps, towards 0.12 eV/Å. Atoms tagged 0 stayed where the potentials put them, and those tagged 2 moved as one body. The undoped stacks' and crystalline oxides' values were calculated beforehand in the DFT code, with the same PAW files. A threshold shift is the vacuum step of a blank, which is the same stack with a layer of HfO₂, less this stack's.", "check_against_measurements": "This method missed its check: for six elements, differences between mean shifts were 0.32 V off, where 0.25 was allowed and predicting no change gives 0.44. That supports a large change's direction, and not its size. The other quantities are unchecked. No measured shift was compared for Lu.", "limits": "There is no silicon channel, gate metal or fixed charge, and the layer was put at the interface by hand. The potentials have no explicit long-range electrostatics. PET-MAD's energies favour large dipoles more than r²SCAN's do, so it probably exaggerates differences between layers. The slab's free faces can set its gap. The melt's height is fixed by an assumed volume for each oxide, which the added thickness mostly repeats.", "note": "This is one small glass. Its step scatters from glass to glass by 0.6 to 1.2 V, depending on the layer, so only the mean of many is a prediction. A state's shares are as the DFT code divides it among the atoms, and another division would give other shares.", "zero_of_the_shifts": "The blank only adds HfO₂ to HfO₂, which should shift nothing, yet its vacuum step lies 0.26 ± 0.05 V from that of the stack with no layer, for an unknown cause. So the zero of these shifts is unsure by about that much, and those from the blank were mostly more negative than the measured ones.", "threshold_shift_of_all_cells_V": {"mean": -0.289, "standard_error": 0.077, "cells": 128, "mean_from_the_stack_with_no_layer": -0.025}, "r2SCAN": {"vacuum_step_hafnia_less_silica_eV": -1.178, "slab_gap_eV": 4.06, "highest_filled_state_shares": {"O": 0.9, "Si": 0.0, "Hf": 0.02, "Mg": 0.02, "Lu": 0.05}, "lowest_empty_state_shares": {"O": 0.39, "Si": 0.0, "Hf": 0.61, "Mg": 0.0, "Lu": 0.0}, "threshold_shift_V": -0.098, "largest_force_left_eV_per_angstrom": 0.161, "dopants": {"Lu": {"effective_coordination_number": 4.92, "oxygen_bond_angstrom": 2.222, "share_of_its_oxygens_on_Si": 0.4, "share_of_its_oxygens_on_Hf": 0.53}, "Mg": {"effective_coordination_number": 4.39, "oxygen_bond_angstrom": 2.013, "share_of_its_oxygens_on_Si": 0.67, "share_of_its_oxygens_on_Hf": 0.27}}, "Si_O_Si_bridges": 42, "oxygens_on_one_Si": 12, "O_O_bonds": 0}, "structure_from_the_learned_potentials": {"cell_angstrom": [10.5, 10.5, 29.0], "elements": "O O O O O O Si O Si Si Si O O O O O Si Si Si O O O O O O Si Si Si O O O Si O O O O Si O O O O Si O O O O Si Si O O Si Si O O Si O O O O O Si Si Si Si O O O Si O O O Si O O Hf O O Hf Hf Hf O O O Hf O O O O Hf O O O Hf O O Hf O O O O Hf O Hf O O Hf O O O O O O Hf Hf Hf O Hf Hf O O O Hf Hf O Hf O O O Hf O Hf O O O O O O O O Hf Hf O O Hf Mg O Lu O O O O O O Mg Mg Lu Mg O O Lu O Lu", "tags": "010001100100101110101101100111011110100001101111011100001100000110101010222211121121122122122121222111221222211122111111122211121211212121222211111111111111111111", "positions_angstrom": [[2.609, 7.785, 8.492], [4.19, 5.624, 13.96], [5.663, 5.964, 8.709], [4.306, 8.141, 6.544], [8.296, 1.01, 6.38], [0.056, 4.467, 15.088], [7.748, 0.703, 11.528], [8.242, 5.737, 7.704], [5.286, 4.387, 8.643], [0.464, 2.962, 14.69], [10.488, 8.053, 6.658], [6.395, 3.799, 7.633], [7.828, 0.842, 15.642], [2.153, 3.563, 5.924], [5.306, 3.719, 10.116], [0.96, 9.69, 9.903], [2.404, 2.628, 12.186], [8.825, 5.439, 6.218], [1.246, 8.169, 9.334], [3.838, 4.085, 7.981], [4.683, 1.086, 10.364], [4.126, 2.588, 12.323], [0.274, 1.742, 6.214], [7.916, 0.425, 13.097], [5.963, 6.281, 12.154], [6.728, 1.001, 6.711], [0.624, 3.317, 6.458], [4.628, 6.817, 12.978], [7.627, 6.912, 10.039], [9.301, 0.612, 10.971], [6.477, 1.127, 8.338], [5.738, 0.23, 9.46], [0.09, 6.645, 16.503], [6.851, 10.217, 10.547], [6.788, 2.078, 11.523], [6.797, 8.0, 7.728], [0.818, 3.438, 9.709], [1.538, 8.068, 6.14], [9.853, 0.628, 8.408], [2.889, 5.972, 6.468], [6.051, 10.086, 6.287], [2.039, 7.421, 12.094], [0.846, 1.826, 9.913], [4.785, 4.361, 5.564], [3.554, 6.948, 11.759], [2.149, 3.549, 10.835], [8.852, 0.787, 14.408], [10.486, 0.503, 9.839], [9.567, 6.902, 5.92], [10.213, 4.33, 10.379], [8.948, 7.828, 13.112], [7.332, 6.904, 11.626], [9.976, 4.324, 5.888], [4.895, 9.647, 8.608], [7.15, 6.618, 8.521], [6.222, 2.207, 5.727], [8.714, 6.264, 12.328], [1.221, 7.197, 10.637], [7.487, 4.775, 5.455], [0.604, 3.731, 8.012], [3.409, 4.463, 6.447], [5.507, 8.925, 7.29], [6.265, 3.812, 6.013], [5.239, 2.458, 11.109], [1.289, 6.303, 13.0], [0.049, 7.833, 8.31], [3.135, 3.584, 15.896], [2.859, 7.511, 6.908], [10.068, 10.232, 14.563], [9.984, 9.557, 6.309], [7.514, 8.314, 12.425], [9.77, 0.587, 6.801], [8.952, 3.75, 21.531], [1.959, 9.001, 21.538], [7.202, 10.415, 22.017], [3.702, 1.355, 23.545], [0.406, 2.54, 19.011], [3.374, 1.785, 16.594], [1.93, 3.793, 19.432], [5.454, 2.502, 23.119], [5.522, 10.211, 17.653], [3.5, 2.648, 18.7], [3.708, 9.046, 23.496], [0.211, 0.986, 17.655], [3.693, 4.943, 19.964], [1.955, 6.279, 21.729], [7.205, 6.606, 23.541], [3.804, 6.438, 16.33], [7.204, 5.165, 22.015], [1.955, 3.752, 21.534], [8.956, 4.729, 17.904], [5.457, 3.748, 21.532], [3.703, 10.414, 22.02], [0.458, 7.851, 19.442], [8.954, 8.999, 21.535], [7.108, 5.931, 18.044], [0.206, 6.606, 23.543], [5.453, 1.028, 21.731], [7.204, 1.356, 23.541], [5.392, 2.356, 16.605], [10.458, 6.228, 18.402], [0.096, 4.841, 19.952], [8.953, 2.503, 23.116], [3.705, 3.797, 23.49], [3.688, 7.819, 19.89], [1.956, 7.75, 23.121], [1.954, 1.029, 21.73], [0.204, 1.357, 23.543], [3.706, 6.604, 23.541], [0.952, 2.02, 15.982], [7.1, 5.508, 16.102], [1.894, 5.368, 18.162], [0.204, 10.416, 22.019], [3.704, 5.165, 22.015], [9.196, 9.057, 19.318], [9.815, 9.658, 17.452], [5.241, 3.522, 19.412], [3.722, 6.478, 18.394], [7.154, 4.809, 19.822], [1.618, 3.224, 13.501], [9.636, 2.206, 14.075], [5.455, 7.751, 23.117], [1.954, 2.502, 23.119], [0.203, 9.047, 23.494], [5.358, 9.134, 19.385], [3.771, 10.346, 19.928], [3.583, 0.317, 15.084], [8.954, 1.026, 21.728], [2.13, 9.254, 19.339], [5.452, 9.0, 21.532], [6.824, 1.177, 17.331], [7.297, 9.851, 19.77], [5.455, 6.277, 21.726], [8.807, 1.761, 17.959], [7.202, 9.048, 23.491], [1.782, 8.089, 15.091], [7.204, 3.799, 23.493], [2.728, 8.243, 17.731], [0.201, 3.798, 23.49], [0.204, 5.166, 22.016], [8.955, 7.751, 23.12], [8.955, 6.278, 21.729], [0.246, 10.378, 19.81], [8.86, 3.33, 19.303], [10.403, 8.549, 15.712], [4.645, 8.308, 13.73], [4.982, 4.689, 15.724], [2.134, 0.374, 17.761], [2.23, 8.983, 12.487], [10.138, 8.529, 12.374], [2.063, 1.032, 12.328], [5.243, 4.884, 17.953], [8.995, 7.517, 14.668], [9.044, 5.697, 15.551], [0.635, 10.078, 12.865], [3.758, 10.306, 13.046], [10.472, 5.728, 11.591], [8.57, 7.27, 18.577], [6.804, 2.341, 19.122], [3.576, 8.635, 15.825], [5.715, 7.407, 18.354], [1.84, 5.93, 15.153]]}, "structure_after_r2SCAN": {"cell_angstrom": [10.5, 10.5, 29.0], "elements": "O O O O O O Si O Si Si Si O O O O O Si Si Si O O O O O O Si Si Si O O O Si O O O O Si O O O O Si O O O O Si Si O O Si Si O O Si O O O O O Si Si Si Si O O O Si O O O Si O O Hf O O Hf Hf Hf O O O Hf O O O O Hf O O O Hf O O Hf O O O O Hf O Hf O O Hf O O O O O O Hf Hf Hf O Hf Hf O O O Hf Hf O Hf O O O Hf O Hf O O O O O O O O Hf Hf O O Hf Mg O Lu O O O O O O Mg Mg Lu Mg O O Lu O Lu", "tags": "010001100100101110101101100111011110100001101111011100001100000110101010222211121121122122122121222111221222211122111111122211121211212121222211111111111111111111", "positions_angstrom": [[2.609, 7.785, 8.492], [4.414, 5.738, 13.778], [5.663, 5.964, 8.709], [4.306, 8.141, 6.544], [8.296, 1.01, 6.38], [0.317, 4.863, 14.676], [7.764, 0.687, 11.53], [8.242, 5.737, 7.704], [5.286, 4.387, 8.643], [0.543, 3.293, 14.359], [10.488, 8.053, 6.658], [6.395, 3.799, 7.633], [8.192, 1.135, 15.611], [2.153, 3.563, 5.924], [5.408, 3.775, 10.107], [1.01, 9.738, 9.801], [2.583, 2.675, 12.041], [8.825, 5.439, 6.218], [1.257, 8.211, 9.301], [3.838, 4.085, 7.981], [4.701, 1.152, 10.363], [4.279, 2.723, 12.285], [0.274, 1.742, 6.214], [7.989, 0.563, 13.116], [6.356, 6.368, 12.184], [6.728, 1.001, 6.711], [0.624, 3.317, 6.458], [4.921, 6.893, 12.787], [7.758, 6.942, 9.976], [9.22, 0.552, 10.869], [6.477, 1.127, 8.338], [5.726, 0.24, 9.458], [0.575, 7.06, 16.171], [6.739, 10.214, 10.629], [6.86, 2.096, 11.467], [6.797, 8.0, 7.728], [0.908, 3.45, 9.69], [1.538, 8.068, 6.14], [9.853, 0.628, 8.408], [2.889, 5.972, 6.468], [6.051, 10.086, 6.287], [2.451, 7.532, 11.817], [0.759, 1.862, 10.012], [4.785, 4.361, 5.564], [3.926, 6.929, 11.485], [2.382, 3.468, 10.601], [9.075, 1.078, 14.259], [10.475, 0.498, 9.845], [9.567, 6.902, 5.92], [10.45, 4.444, 10.436], [9.29, 8.132, 12.959], [7.666, 7.036, 11.573], [9.976, 4.324, 5.888], [4.895, 9.647, 8.608], [7.15, 6.618, 8.521], [6.222, 2.207, 5.727], [9.088, 6.507, 12.271], [1.387, 7.221, 10.576], [7.487, 4.775, 5.455], [0.604, 3.731, 8.012], [3.409, 4.463, 6.447], [5.507, 8.925, 7.29], [6.265, 3.812, 6.013], [5.344, 2.525, 11.077], [1.727, 6.565, 12.902], [0.049, 7.833, 8.31], [3.767, 3.58, 15.739], [2.859, 7.511, 6.908], [10.346, 10.607, 14.38], [9.984, 9.557, 6.309], [7.853, 8.519, 12.221], [9.77, 0.587, 6.801], [9.439, 4.313, 21.196], [2.446, 9.564, 21.203], [7.69, 10.977, 21.681], [4.19, 1.918, 23.21], [0.937, 3.043, 18.714], [4.24, 1.862, 16.489], [2.475, 4.24, 19.112], [5.941, 3.064, 22.784], [5.716, 10.84, 17.412], [4.059, 3.068, 18.6], [4.195, 9.609, 23.161], [0.708, 1.494, 17.36], [4.19, 5.472, 19.637], [2.442, 6.842, 21.393], [7.692, 7.168, 23.205], [4.161, 6.798, 16.016], [7.691, 5.727, 21.68], [2.442, 4.314, 21.199], [9.433, 5.241, 17.576], [5.944, 4.311, 21.197], [4.191, 10.976, 21.684], [0.912, 8.316, 19.162], [9.441, 9.562, 21.199], [7.554, 6.463, 17.708], [0.693, 7.168, 23.208], [5.94, 1.59, 21.396], [7.692, 1.919, 23.206], [6.116, 2.885, 16.731], [10.938, 6.696, 18.09], [0.582, 5.35, 19.631], [9.44, 3.065, 22.781], [4.193, 4.359, 23.155], [4.163, 8.323, 19.553], [2.444, 8.313, 22.785], [2.442, 1.591, 21.395], [0.691, 1.919, 23.208], [4.193, 7.166, 23.206], [1.009, 2.472, 15.67], [7.496, 5.899, 15.818], [2.365, 5.788, 17.808], [0.691, 10.978, 21.684], [4.192, 5.727, 21.679], [9.698, 9.534, 18.999], [10.312, 10.141, 17.185], [5.786, 4.006, 19.092], [4.173, 6.94, 18.077], [7.641, 5.408, 19.496], [1.691, 3.425, 13.172], [9.668, 2.565, 13.818], [5.942, 8.314, 22.781], [2.442, 3.064, 22.783], [0.691, 9.61, 23.159], [5.767, 9.623, 19.058], [4.205, 10.837, 19.618], [4.26, 0.568, 14.82], [9.441, 1.588, 21.393], [2.572, 9.729, 19.021], [5.94, 9.562, 21.196], [7.429, 1.538, 17.389], [7.756, 10.442, 19.223], [5.942, 6.839, 21.391], [9.337, 2.243, 17.792], [7.689, 9.61, 23.156], [2.081, 8.757, 14.691], [7.692, 4.361, 23.157], [3.083, 8.645, 17.413], [0.688, 4.361, 23.154], [0.691, 5.729, 21.681], [9.442, 8.314, 22.784], [9.442, 6.841, 21.393], [0.746, 10.867, 19.507], [9.389, 3.874, 19.037], [10.706, 8.977, 15.529], [4.924, 8.405, 13.468], [5.411, 4.96, 15.535], [2.643, 0.832, 17.438], [2.715, 9.103, 12.02], [10.506, 8.823, 12.275], [2.359, 1.09, 12.333], [5.697, 5.419, 17.671], [9.278, 7.921, 14.532], [9.418, 6.077, 15.305], [1.248, 10.005, 13.103], [4.19, 10.476, 12.702], [10.831, 5.754, 11.706], [9.05, 7.785, 18.206], [7.426, 2.863, 19.106], [3.942, 8.985, 15.501], [6.145, 7.958, 17.943], [2.213, 6.247, 14.946]]}, "run_times": ["melt and quench of 2 cells with the learned potential PET-MAD, 64 runs (162 atoms): 2,270 to 4,951 s each on 4 vCPUs (AMD EPYC, Intel Xeon).", "r²SCAN relaxation, 128 runs (162 atoms): 87 to 965 s each on 16 vCPUs (AMD EPYC, Intel Xeon).", "HSE06 single point, 4 runs (162 atoms): 624 to 1,263 s each on 16 vCPUs (AMD EPYC, Intel Xeon)."]}